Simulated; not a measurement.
{"formula": "GaCrS3", "space_group": "C2/c", "property": "band gap", "method": {"name": "HSE06, without phonons or spin–orbit coupling", "program": "dft", "known_error": "In our tests on 44 magnetic insulators of 3d metals, HSE06 missed the measured gap, mostly an edge of absorption, by 0.7 eV on average, and was usually too wide."}, "notes": ["Whether the gap is direct is judged in the zone of the magnetic cell, which is twice as large as the crystal's primitive cell and folds its bands.", "HSE06 can open a false gap in a magnetic chalcogenide, pnictide or intermetallic compound of V, Cr, Fe, Co or Ni that is really a metal, or make a real gap far too wide: in one of our tests three times the measured one.", "The remaining notes are on the crystal's structure and ground state.", "r²SCAN can choose the wrong magnetic order, or give one to a crystal that really has none."], "caution": "The crystal's structure or ground state is in some doubt; see the notes after the results.", "values": {"band_gap_eV": 1.96, "gap_type": "indirect", "least_direct_gap_eV": 2.01}, "structure": {"cell": {"a": 11.558, "b": 10.629, "c": 6.221, "beta": 100.23}, "sites": [["Ga", "8f", 0.1822, 0.0939, 0.2981], ["Cr", "4e", 0, 0.4107, 0.25], ["Cr", "4e", 0, 0.7571, 0.25], ["S", "8f", 0.1097, 0.4129, 0.6215], ["S", "8f", 0.122, 0.267, 0.1023], ["S", "8f", 0.1273, 0.0899, 0.6276]], "relaxed_in": "r²SCAN", "starting_structure": "a calculated one from the Alexandria database"}, "ground_state": {"method": "r²SCAN", "program": "dft", "energy_above_hull_meV_per_atom": 43, "band_gap_eV": 1.26, "magnetic_order": "antiferromagnetic"}, "notes_on_the_results": {"notes": ["The remaining notes are on the crystal's structure and ground state.", "The crystal lies 43 meV per atom above another structure of this formula, one built by analogy with a form of GaCrSe₃, in space group Pnma."]}, "run_times": {"this_property": ["HSE06 single point with band energies (40 atoms, 12 k-points, bands at 9 k-points, spin-polarised): 1.7 min on 32 vCPUs (AMD EPYC)."]}}